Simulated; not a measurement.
{"formula": "Sr6Pt2In", "space_group": "Immm", "property": "plasma frequency and Fermi velocity", "method": {"name": "r²SCAN", "program": "The DFT code and BoltzTraP2 26.3.1", "known_error": "In our tests on 28 metals, its plasma frequencies missed the measured ones by 13% in the median and were mostly too high, most of all in the magnets Fe and FeSn, at 1.7 and 2.6 times the measured."}, "notes": ["BoltzTraP2 interpolated the bands from 1017 irreducible k-points. The sums over the Fermi surface are at 300 K, without spin–orbit coupling. The plasma frequency is Drude's, unscreened. All electrons are taken to have one mean free path λ, which isn't calculated. Correlations that make electrons heavier are left out.", "These are the figures of the magnetic order that is given, and can change much with that order.", "The remaining notes are on the crystal's structure and ground state.", "r²SCAN can give a metal moments that are too large, or that the real one lacks, and can choose the wrong order."], "structure": {"cell": {"a": 10.203, "b": 10.564, "c": 11.57}, "sites": [["Sr", "8l", 0, 0.3067, 0.2422], ["Sr", "8m", 0.1774, 0, 0.1587], ["Sr", "8n", 0.2908, 0.3244, 0], ["Pt", "4g", 0, 0.192, 0], ["Pt", "4i", 0, 0, 0.3744], ["In", "2b", 0, 0.5, 0.5], ["In", "2d", 0.5, 0, 0.5]], "relaxed_in": "r²SCAN", "starting_structure": "a calculated one from the Alexandria database"}, "values": {"plasma_frequency_eV": 2.09, "rms_fermi_velocity_1e5_m_per_s": 3.1, "resistivity_times_mean_free_path_1e-16_ohm_m2": 39.4, "lowest_plasma_frequency_eV": 1.5, "highest_plasma_frequency_eV": 2.6, "resistivity_times_mean_free_path_along_best_axis_1e-16_ohm_m2": 31.1, "resistivity_times_mean_free_path_along_worst_axis_1e-16_ohm_m2": 61.0, "spin_polarisation_of_current_percent": -5}, "ground_state": {"method": "r²SCAN", "program": "dft", "energy_above_hull_meV_per_atom": 51, "magnetic_order": "ferromagnetic"}, "notes_on_the_results": {"notes": ["The plasma frequency is 2.60 eV along b, 2.04 along a and 1.50 along c, with a root mean square of 2.09.", "The resistivity times λ is 31.1 × 10⁻¹⁶ Ω m² along b, 36.4 along a and 61.0 along c, with a harmonic mean of 39.4.", "The mean plasma frequency is 1.44 eV for the majority spin and 1.52 eV for the minority spin, which add in squares. In these sums the two spins have 0.21 and 0.40 states per eV and atom, with root-mean-square velocities of 3.65 and 2.77 × 10⁵ m/s. With one relaxation time, the current's spin polarisation is 5%, in favour of the minority spin."]}, "run_times": {"this_property": ["r²SCAN single point with band energies, 10 runs (18 atoms, 192 k-points, spin-polarised): from 49 s (bands at 64 k-points) to 7.0 min (bands at 320 k-points) on 16 vCPUs, summing to 34 min.", "BoltzTraP2, band interpolation and Boltzmann transport, 5 runs (18 atoms): from 3 s (18 bands, 27 irreducible k-points) to 9 s (20 bands, 1,017 irreducible k-points) on 4 vCPUs (Intel Xeon), summing to 23 s.", "Together these used 9.1 vCPU-hours."]}}